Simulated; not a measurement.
{"formula": "CaZn3.7Pt1.3", "space_group": "P6/mmm", "property": "random alloy", "of": {"alloy": "Ca(Zn1-xPtx)5", "x": 0.26}, "method": {"name": "r²SCAN on a special quasirandom cell of 60 atoms, at 0 K and without the entropy of mixing", "program": "The DFT code, and icet 4.0 for the arrangement", "known_error": "We have no test on such alloys, and in our tests on eight alloys of two metals, the mixing energy missed the measured or fitted one by 17 meV per atom on average, and by 48 in Cu–Au."}, "notes": ["Neither end member was found to have moments, and the cell was calculated without spin.", "The distances are means over each shared site's 6 or 8 nearest atoms.", "Pt is spread evenly over 2 kinds of site, though real atoms may prefer one.", "The formation energy is relative to fcc Ca, fcc Pt and hcp Zn."], "structure": {"cell": {"a": 5.314, "c": 4.244}, "sites": [["Ca", "1a", 0, 0, 0], [{"Zn": 0.74, "Pt": 0.26}, "2c", "1/3", "2/3", 0], [{"Zn": 0.74, "Pt": 0.26}, "3g", 0.5, 0, 0.5]], "relaxed_in": "r²SCAN", "starting_structure": "one between the relaxed CaZn5 and CaPt5, both begun in the structure of CaZn5, which is a calculated one from the Materials Project"}, "values": {"mixing_energy_meV_per_atom": -172.4, "interaction_parameter_eV_per_shared_site": -1.075, "formation_energy_eV_per_atom": -0.522, "density_g_per_cm3": 8.57, "volume_Å3_per_atom": 17.3, "volume_above_vegards_law_percent": 0.0, "mean_nearest_neighbour_distances_Å": {"Zn–Zn": 2.64, "Zn–Pt": 2.61, "Pt–Pt": 2.74}}, "ground_state": {"method": "r²SCAN", "program": "dft", "energy_above_hull_meV_per_atom": 49}, "notes_on_the_results": {"notes": ["Among measured and predicted phases the hull is of CaPt2Zn4 (P4_2/mnm), Ca4Zn51 (R-3) and CaPtZn (Pnma), and lies 221 meV per atom below the end members in this structure, from which the mixing energy is taken.", "The mixing energy takes the end members on their usual meshes, and would be −172.8 meV per atom with them on the cell's own k-points. In our tests on small cells of metals, the k-points left errors of up to 4 meV per atom in the mixing energy.", "The structure is the supercell's average, in CaZn5's symmetry, and the atoms lie up to 0.33 Å from its sites. A learned potential took the relaxation's first steps, and DFT finished it."]}, "run_times": {"this_property": ["r²SCAN single point, 5 runs (6 atoms): from 7 s (441 k-points, light settings) to 11 s (441 k-points, spin-polarised, light settings) on 4 vCPUs (AMD EPYC), summing to 44 s.", "r²SCAN relaxation (6 atoms, 441 k-points, 4 steps): 9 s on 4 vCPUs (AMD EPYC).", "r²SCAN single point with band energies (6 atoms, 640 k-points, bands at 192 k-points): 19 s on 4 vCPUs (AMD EPYC).", "The learned potential PET-MAD, first guess at the structure, which DFT may not use (6 atoms): 7 s on 4 vCPUs (AMD EPYC).", "r²SCAN single point, 8 runs (6 atoms): from 4 s (80 k-points, spin-polarised) to 18 s (960 k-points) on 4 vCPUs (AMD EPYC), summing to 61 s.", "r²SCAN single point (60 atoms, 96 k-points): 3.5 min on 16 vCPUs (Intel Xeon).", "r²SCAN relaxation, 4 runs (6 atoms): from 4 s (150 k-points, 2 steps) to 8 s (891 k-points, 4 steps) on 4 vCPUs (AMD EPYC), summing to 23 s.", "r²SCAN relaxation (60 atoms, 48 k-points, 4 steps): 1.9 min on 16 vCPUs (AMD EPYC).", "r²SCAN single point with band energies (6 atoms, 576 k-points, bands at 166 k-points): 6 s on 4 vCPUs (AMD EPYC).", "The learned potential PET-MAD, relaxations of the shaken end members, with the choice of their supercell (60 atoms): 34 s on 4 vCPUs (AMD EPYC).", "icet and the learned potential PET-MAD, search for a special quasirandom structure, and its relaxation to start DFT from (60 atoms): 36 s on 4 vCPUs (AMD EPYC).", "Together these used 1.7 vCPU-hours.", "Its runs, timed or not, include those on its pure end members."]}}